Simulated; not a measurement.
{"material": "VP on GaSb(001)", "family": "metallic compounds on III–V and II–VI semiconductors", "design": {"semiconductor": "GaSb", "face": "(001)", "contact": "VP"}, "name": "VP on GaSb(001)", "semiconductor": "GaSb", "semiconductor_face": "(001)", "contact": "VP", "contact_structure": "relaxed from COD 1539250", "contact_space_group": "P6_3/mmc", "spin": "none, so any magnetic order is left out", "terminating_element": null, "segregated_element": null, "method": "Periodic cells of alternating semiconductor and contact, each with two interfaces and its own orientation of the contact, which takes the strain. The learned potential PET-MAD chose each cell's endings and arrangement. Our DFT code then relaxed all but the semiconductor's middle in r²SCAN (PAW, 480 eV). A barrier joins r²SCAN's Fermi level to the bulk's HSE06 band edges through the electrostatic potential in that middle, with spin–orbit coupling in the valence edge. It and the interface energy are means of the cell's two interfaces. The interface energy is against the bulk semiconductor and the strained contact, whose strain energy is the learned potential's, at the chemical potentials given, which are in the middle of any range that is left free, and against the pure element for any added atoms. That with no reservoir has each cell at the potentials that favour it least, of those that the two crystals allow. A relaxation has settled once its forces are under 0.12 eV/Å and the next step promises under 0.03 eV, or once they are under 0.35 eV/Å and two steps have gained under 0.03 eV.", "check_against_measurements": {"summary": "This method failed its comparison with measurements on such contacts. Against 47 published barriers of cleanly laid contacts on III–V crystals, nearly all pure metals and two on an antimony-covered face, it was 0.30 eV off (root mean square), and 0.19 eV too low on average. The difference between two contacts on one crystal was 0.22 eV off, which is worse than the 0.17 eV of predicting none, though the difference between two semiconductors under one metal did beat that. These compounds, the ordered alloys and interface energies are unchecked. So these values are this method's, and aren't known to be a real contact's.", "properties": {}}, "notes": ["with one cell, the barrier is that of the arrangement found, and another search could give a different one", "every interface is clean and at 0 K; the search lets the outer 3 to 4 Å of each crystal mix, which for a reactive metal can take up most or all of the contact, as that may be only 11 Å thick", "the search is short and can miss the lowest arrangement, and the barriers have no image lowering or band bending", "the k-mesh is shifted to leave out the zone's centre, so states at a band's very edge aren't sampled; a negative barrier means that the Fermi level lies in the band, and its size is rough", "VASP supplied the band edges' small steps from the k-mesh to the true extrema, and the spin–orbit shift"], "electron_barrier_eV": 0.5, "hole_barrier_eV": 0.03, "hse06_band_gap_eV": 0.54, "interface_energy_J_per_m2": 1.71, "interface_energy_with_no_reservoir_J_per_m2": 1.76, "values_are": "means over the cells", "cells_without_a_result": 0, "barrier_standard_error_eV": 0.14, "barrier_standard_error_is": "from the 0.14 eV by which such a contact's cells usually scatter", "chemical_potentials_against_the_elements_eV": {"Ga": -0.23, "Sb": -0.23, "V": -0.89, "P": -0.89}, "cells": [{"contact_face": "(10-10)", "contact_strains_percent": [-0.9, -2.6], "area_angstrom2": 37.6, "formula": "Ga16P20Sb17V20", "electron_barrier_eV": 0.5, "hole_barrier_eV": 0.03, "interface_energy_J_per_m2": 1.71, "k_mesh": [4, 4, 1], "largest_force_eV_per_angstrom": 0.056, "relaxation_settled": true, "thickest_mixed_layer_angstrom": 0.0, "contact_atoms": 40, "contact_atoms_over_3.6_angstrom_from_the_semiconductors": 28, "structure_from_the_learned_potential": {"lattice_angstrom": [[4.336, 4.336, 0.0], [-4.336, 4.336, 0.0], [-0.375, -2.274, 39.374]], "species": ["P", "P", "P", "P", "V", "V", "V", "V", "P", "P", "Ga", "Sb", "Ga", "Sb", "Sb", "Ga", "Ga", "Sb", "Sb", "Ga", "Ga", "Sb", "Sb", "Ga", "Ga", "Sb", "Sb", "Ga", "Ga", "Sb", "Sb", "Ga", "Ga", "Sb", "Sb", "Ga", "Ga", "Sb", "Sb", "Ga", "Ga", "Sb", "Sb", "P", "P", "V", "V", "V", "V", "P", "P", "P", "P", "V", "V", "V", "V", "P", "P", "P", "P", "V", "V", "V", "V", "P", "P", "P", "P", "V", "V", "V", "V"], "cartesian_positions_angstrom": [[-0.711, 3.374, -16.017], [-2.87, 5.539, -16.01], [0.361, 6.62, -15.163], [2.532, 4.451, -15.152], [-1.798, 2.311, -14.251], [-3.951, 4.462, -14.24], [0.347, 4.437, -14.237], [-1.819, 6.614, -14.194], [-1.794, 4.442, -13.268], [0.382, 2.292, -13.097], [2.575, 4.608, -12.552], [0.366, 6.682, -12.341], [1.806, 2.079, -11.184], [-2.191, 4.059, -10.073], [2.182, 4.389, -9.902], [-0.107, 4.391, -8.473], [-4.265, 4.338, -8.436], [0.01, 2.196, -6.922], [-0.008, 6.52, -6.884], [-2.168, 2.168, -5.366], [2.168, 2.168, -5.366], [-2.168, 4.336, -3.833], [2.168, 4.336, -3.833], [0.0, 0.0, -2.3], [0.0, 4.336, -2.3], [0.0, 2.168, -0.766], [0.0, 6.504, -0.766], [-2.168, 2.168, 0.766], [2.168, 2.168, 0.766], [-2.168, 4.336, 2.3], [2.168, 4.336, 2.3], [0.0, 0.0, 3.833], [0.0, 4.336, 3.833], [0.0, 2.168, 5.366], [0.0, 6.504, 5.366], [-2.168, 2.166, 6.956], [2.168, 2.165, 6.862], [2.121, 4.26, 8.45], [-2.129, 4.406, 8.452], [-0.006, 8.666, 9.906], [-0.004, 4.329, 10.122], [0.671, 6.63, 11.494], [-0.675, 2.029, 11.497], [2.161, 2.18, 13.095], [-0.005, 4.35, 13.306], [-0.04, 6.491, 14.19], [0.028, 2.206, 14.188], [-2.12, 4.425, 14.218], [2.112, 4.269, 14.217], [2.162, 6.515, 14.984], [4.331, 4.348, 14.985], [-1.089, 5.436, 15.98], [1.081, 3.259, 15.98], [1.067, 1.085, 16.874], [-1.097, 3.253, 16.877], [3.258, 3.274, 16.876], [1.087, 5.443, 16.878], [1.08, 7.6, 17.821], [3.248, 5.432, 17.821], [2.164, 2.178, 18.695], [-0.004, 4.346, 18.696], [-0.004, 2.179, 19.645], [-2.173, 4.347, 19.644], [2.163, 4.347, 19.644], [-0.005, 6.515, 19.644], [4.332, 4.346, 20.589], [2.163, 6.513, 20.584], [1.084, 3.26, 21.47], [-1.089, 5.433, 21.47], [-1.088, 3.261, 22.399], [1.081, 1.093, 22.416], [1.08, 5.432, 22.408], [3.249, 3.262, 22.421]]}, "structure_relaxed_in_r2scan": {"lattice_angstrom": [[4.336, 4.336, 0.0], [-4.336, 4.336, 0.0], [-0.377, -2.276, 39.333]], "species": ["P", "P", "P", "P", "V", "V", "V", "V", "P", "P", "Ga", "Sb", "Ga", "Sb", "Sb", "Ga", "Ga", "Sb", "Sb", "Ga", "Ga", "Sb", "Sb", "Ga", "Ga", "Sb", "Sb", "Ga", "Ga", "Sb", "Sb", "Ga", "Ga", "Sb", "Sb", "Ga", "Ga", "Sb", "Sb", "Ga", "Ga", "Sb", "Sb", "P", "P", "V", "V", "V", "V", "P", "P", "P", "P", "V", "V", "V", "V", "P", "P", "P", "P", "V", "V", "V", "V", "P", "P", "P", "P", "V", "V", "V", "V"], "cartesian_positions_angstrom": [[-0.718, 3.383, -15.974], [-2.87, 5.544, -15.965], [0.365, 6.625, -15.102], [2.533, 4.465, -15.118], [-1.8, 2.328, -14.166], [-3.963, 4.463, -14.176], [0.346, 4.446, -14.156], [-1.821, 6.635, -14.125], [-1.817, 4.476, -13.302], [0.378, 2.282, -12.995], [2.562, 4.599, -12.51], [0.35, 6.683, -12.226], [1.711, 2.077, -11.038], [-2.156, 4.033, -10.064], [2.215, 4.4, -9.871], [-0.068, 4.398, -8.45], [-4.207, 4.334, -8.411], [0.01, 2.201, -6.917], [-0.008, 6.525, -6.876], [-2.168, 2.168, -5.366], [2.168, 2.168, -5.366], [-2.168, 4.336, -3.833], [2.168, 4.336, -3.833], [0.0, 0.0, -2.3], [0.0, 4.336, -2.3], [0.0, 2.168, -0.766], [0.0, 6.504, -0.766], [-2.168, 2.168, 0.766], [2.168, 2.168, 0.766], [-2.168, 4.336, 2.3], [2.168, 4.336, 2.3], [0.0, 0.0, 3.833], [0.0, 4.336, 3.833], [0.0, 2.168, 5.366], [0.0, 6.504, 5.366], [-2.168, 2.17, 6.942], [2.168, 2.17, 6.831], [2.123, 4.258, 8.421], [-2.128, 4.418, 8.422], [-0.003, 8.676, 9.857], [-0.002, 4.337, 10.075], [0.704, 6.643, 11.447], [-0.712, 2.034, 11.449], [2.165, 2.182, 13.136], [-0.004, 4.349, 13.367], [-0.028, 6.514, 14.143], [0.02, 2.187, 14.143], [-2.134, 4.411, 14.208], [2.128, 4.287, 14.207], [2.164, 6.518, 15.019], [4.333, 4.35, 15.051], [-1.089, 5.437, 15.979], [1.079, 3.264, 15.98], [1.074, 1.082, 16.885], [-1.104, 3.263, 16.88], [3.253, 3.283, 16.883], [1.094, 5.439, 16.88], [1.078, 7.602, 17.842], [3.247, 5.437, 17.841], [2.163, 2.183, 18.711], [-0.006, 4.352, 18.708], [-0.003, 2.187, 19.661], [-2.174, 4.353, 19.656], [2.162, 4.35, 19.657], [-0.008, 6.518, 19.66], [4.329, 4.353, 20.597], [2.163, 6.519, 20.594], [1.082, 3.266, 21.471], [-1.096, 5.439, 21.468], [-1.085, 3.269, 22.421], [1.074, 1.106, 22.444], [1.072, 5.435, 22.43], [3.252, 3.268, 22.452]]}}], "notes_on_the_results": {"notes": ["the search could add or remove atoms at the chemical potentials given, as if from a reservoir, and the interface energy includes what that gained; had the two crystals been their only source, with pure elements left over, the same cells would give 1.76 J/m², or less if those elements reacted in turn", "the calculated gap is 0.2 to 0.4 eV narrower than the measured one"]}, "run_times": ["structure search with the learned potential PET-MAD (73 atoms): 530 s on 16 vCPUs (AMD EPYC).", "r²SCAN relaxation in our DFT code (73 atoms): 74 s on 16 vCPUs (AMD EPYC).", "r²SCAN single point in our DFT code (73 atoms): 120 s on 16 vCPUs (AMD EPYC)."]}